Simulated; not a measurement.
{"formula": "CaGaSbO5", "space_group": "C2/c", "property": "lattice thermal conductivity", "of": {"temperature_K": 300}, "method": {"name": "harmonic phonons by finite displacements in r²SCAN", "program": "Our DFT code for the forces and phonopy 4.13 for the interpolation, with our own scripts for the force constants and sums", "known_error": "In our tests of r²SCAN, 11 of 136 crystals with a measured structure had an imaginary mode, and in 7 crystals whose lowest mode was at 20i to 73i cm⁻¹, VASP's lay within 9 cm⁻¹ of it."}, "notes": ["Wavevectors q are in the reciprocal axes of the conventional cell.", "The values leave out spin–orbit coupling.", "The remaining notes are on the crystal's structure and ground state.", "The gap in r²SCAN is typically 20 to 30% too narrow, by our tests."], "structure": {"cell": {"a": 6.73, "b": 9.093, "c": 7.323, "beta": 114.33}, "sites": [["Ca", "4e", 0, 0.333, 0.25], ["Ga", "4e", 0, 0.6858, 0.25], ["Sb", "4a", 0, 0, 0], ["O", "4e", 0, 0.0781, 0.25], ["O", "8f", 0.1069, 0.2011, 0.6037], ["O", "8f", 0.1917, 0.4472, 0.9219]], "relaxed_in": "r²SCAN", "starting_structure": "a calculated one from the Alexandria database"}, "values": {"conductivity_W_per_m_K": null}, "ground_state": {"method": "r²SCAN", "program": "our DFT code", "energy_above_hull_meV_per_atom": 0, "magnetic_order": "none"}, "notes_on_the_results": {"notes": ["No conductivity was calculated, since the Boltzmann equation needs every phonon to be real.", "There are imaginary modes at 1 of the 7 wavevectors that were calculated. The lowest calculated mode is 16i cm⁻¹ at q = (0, 1/2, 0). It has 54% of its kinetic energy on Ca, 21% on O, 13% on Ga and 12% on Sb, and moves the atoms mostly along c. Ca moves furthest. So the crystal would probably distort at 0 K, unless zero-point motion prevents it. Heat can make such a structure stable, which harmonic phonons can't show."]}, "run_times": {"this_property": ["Our DFT code, r²SCAN single point, 2 runs (16 atoms): 23 s (96 k-points) and 46 s (80 k-points) on 4 vCPUs (AMD EPYC).", "Our DFT code, r²SCAN single point, 135 runs: from 8 s (16 atoms, 96 k-points) to 36 s (64 atoms, 20 k-points) on 16 vCPUs (AMD EPYC), summing to 39 min.", "Our DFT code, r²SCAN DFPT permittivity and Born charges with their ground state (16 atoms, 48 k-points, further k-points of its own for the field's response): 63 s on 4 vCPUs (Intel Xeon Platinum 8488C).", "phonopy, phonon spectrum and thermal properties from given force constants (16 atoms): 5 s on 4 vCPUs (AMD EPYC).", "phonopy, phonon density of states from given force constants (16 atoms): 3 s on 4 vCPUs (AMD EPYC).", "Together these used 10 vCPU-hours."]}}